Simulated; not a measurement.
{"formula": "C16H16Ag2F6N2O6S4", "space_group": "P-1", "property": "electric field gradients and quadrupole couplings", "method": {"name": "r²SCAN+rVV10", "program": "dft", "known_error": "In our tests on 74 crystals, 83 quadrupole couplings of various elements lay typically 10% from the measured ones, and within 25% four times in five, though small ones can be far off."}, "notes": ["The gradients are for atoms at rest. Vzz is the tensor's principal value of largest size. A coupling is the size of eQVzz/h, for the isotope's tabulated quadrupole moment Q (Stone, IAEA, INDC(NDS)-0833, 2021). A site's number counts its element's sites in the structure's order.", "Our tests had no ²H, and no ¹⁴N in a molecule. Where water or a CH₃, NH₃ or NH₄ group turns, a measured coupling is an average, and can be far smaller.", "The remaining notes are on the crystal's structure and ground state.", "r²SCAN+rVV10 puts Cu's and Ag's filled d levels too high, so such a compound's gap is typically 0.6 to 1.1 eV too narrow, and can close."], "caution": "Some of these results are doubtful; see the notes after them.", "structure": {"cell": {"a": 5.611, "b": 9.755, "c": 10.908, "alpha": 93.4, "beta": 96.98, "gamma": 105.44}, "sites": [["Ag", "2i", 0.1016, 0.4287, 0.4133], ["C", "2i", 0.0057, 0.0789, 0.5104], ["C", "2i", 0.0368, 0.2656, 0.9244], ["C", "2i", 0.1167, 0.3442, 0.7263], ["C", "2i", 0.1398, 0.6582, 0.0765], ["C", "2i", 0.1687, 0.2672, 0.8248], ["C", "2i", 0.1754, 0.5819, 0.1767], ["C", "2i", 0.2689, 0.1663, 0.5629], ["C", "2i", 0.4623, 0.0896, 0.1839], ["O", "2i", 0.2115, 0.2551, 0.2669], ["O", "2i", 0.3575, 0.7096, 0.6359], ["O", "2i", 0.4433, 0.6386, 0.8455], ["N", "2i", 0.0517, 0.5813, 0.2748], ["H", "2i", 0.0735, 0.2073, 1.0026], ["H", "2i", 0.052, 0.8816, 0.577], ["H", "2i", 0.1241, 0.9075, 0.4257], ["H", "2i", 0.2449, 0.6549, 0], ["H", "2i", 0.3114, 0.2113, 0.8247], ["H", "2i", 0.3064, 0.5177, 0.1794], ["H", "2i", 0.3408, 0.1263, 0.6468], ["H", "2i", 0.3998, 0.1686, 0.4963], ["S", "2i", 0.294, 0.3545, 0.6004], ["S", "2i", 0.4701, 0.2702, 0.2489], ["F", "2i", 0.3082, 0.9187, 0.8288], ["F", "2i", 0.3206, 0.0552, 0.0727], ["F", "2i", 0.3668, -0.0083, 0.2594]], "relaxed_in": "r²SCAN+rVV10", "starting_structure": "a measured one from the Crystallography Open Database"}, "values": {"sites": {"Ag": {"Vzz_1e21_V_per_m2": -14.4, "asymmetry": 0.17}, "C1": {"Vzz_1e21_V_per_m2": -0.95, "asymmetry": 0.99}, "C2": {"Vzz_1e21_V_per_m2": 4.05, "asymmetry": 0.08}, "C3": {"Vzz_1e21_V_per_m2": -1.94, "asymmetry": 0.47}, "C4": {"Vzz_1e21_V_per_m2": 3.32, "asymmetry": 0.13}, "C5": {"Vzz_1e21_V_per_m2": 2.54, "asymmetry": 0.28}, "C6": {"Vzz_1e21_V_per_m2": 3.16, "asymmetry": 0.97}, "C7": {"Vzz_1e21_V_per_m2": 3.33, "asymmetry": 0.22}, "C8": {"Vzz_1e21_V_per_m2": -3.98, "asymmetry": 0.04}, "O1": {"Vzz_1e21_V_per_m2": 11.9, "asymmetry": 0.43, "isotope": "17O", "quadrupole_coupling_size_MHz": 7.35, "highest_NQR_line_MHz": 2.13}, "O2": {"Vzz_1e21_V_per_m2": 12.0, "asymmetry": 0.24, "isotope": "17O", "quadrupole_coupling_size_MHz": 7.41, "highest_NQR_line_MHz": 2.2}, "O3": {"Vzz_1e21_V_per_m2": 11.5, "asymmetry": 0.36, "isotope": "17O", "quadrupole_coupling_size_MHz": 7.11, "highest_NQR_line_MHz": 2.08}, "N": {"Vzz_1e21_V_per_m2": -6.54, "asymmetry": 0.07, "Vzz_axis": "at 62° to its shortest bond (to C)", "isotope": "14N", "quadrupole_coupling_size_MHz": 3.23, "highest_NQR_line_MHz": 2.48}, "H1": {"Vzz_1e21_V_per_m2": 2.86, "asymmetry": 0.04, "isotope": "2H", "quadrupole_coupling_size_MHz": 0.197, "highest_NQR_line_MHz": 0.15}, "H2": {"Vzz_1e21_V_per_m2": 2.67, "asymmetry": 0.05, "isotope": "2H", "quadrupole_coupling_size_MHz": 0.185, "highest_NQR_line_MHz": 0.141}, "H3": {"Vzz_1e21_V_per_m2": 2.73, "asymmetry": 0.04, "isotope": "2H", "quadrupole_coupling_size_MHz": 0.188, "highest_NQR_line_MHz": 0.143}, "H4": {"Vzz_1e21_V_per_m2": 2.72, "asymmetry": 0.05, "isotope": "2H", "quadrupole_coupling_size_MHz": 0.188, "highest_NQR_line_MHz": 0.144}, "H5": {"Vzz_1e21_V_per_m2": 2.89, "asymmetry": 0.07, "isotope": "2H", "quadrupole_coupling_size_MHz": 0.2, "highest_NQR_line_MHz": 0.154}, "H6": {"Vzz_1e21_V_per_m2": 2.72, "asymmetry": 0.08, "isotope": "2H", "quadrupole_coupling_size_MHz": 0.188, "highest_NQR_line_MHz": 0.145}, "H7": {"Vzz_1e21_V_per_m2": 2.77, "asymmetry": 0.05, "isotope": "2H", "quadrupole_coupling_size_MHz": 0.192, "highest_NQR_line_MHz": 0.146}, "H8": {"Vzz_1e21_V_per_m2": 2.64, "asymmetry": 0.04, "isotope": "2H", "quadrupole_coupling_size_MHz": 0.182, "highest_NQR_line_MHz": 0.139}, "S1": {"Vzz_1e21_V_per_m2": -20.7, "asymmetry": 0.67, "isotope": "33S", "quadrupole_coupling_size_MHz": 34.8, "highest_NQR_line_MHz": 18.7}, "S2": {"Vzz_1e21_V_per_m2": 2.53, "asymmetry": 0.41, "isotope": "33S", "quadrupole_coupling_size_MHz": 4.25, "highest_NQR_line_MHz": 2.18}, "F1": {"Vzz_1e21_V_per_m2": 27.3, "asymmetry": 0.03}, "F2": {"Vzz_1e21_V_per_m2": 27.2, "asymmetry": 0.01}, "F3": {"Vzz_1e21_V_per_m2": 27.1, "asymmetry": 0.01}}}, "ground_state": {"method": "r²SCAN+rVV10", "program": "dft", "energy_above_hull_meV_per_atom": 287, "magnetic_order": "none"}, "notes_on_the_results": {"notes": ["By Löwdin's projections, N's p orbital along the axis of Vzz holds 1.56 electrons, and the two across it 1.19 each on average. These counts move charge from anions to cations, so they compare only between sites with like neighbours, and to about 0.03 electron. In our tests such counts followed large changes of a gradient, but not always those of about 10%.", "Where the asymmetry is near 1, Vzz's sign and axis say little.", "The remaining notes are on the crystal's structure and ground state.", "Its volume ends 6% smaller than in the measured structure from which it began. The calculation leaves out thermal and zero-point expansion."]}, "run_times": {"this_property": ["r²SCAN+rVV10 single point with electric field gradients (52 atoms, 84 k-points): 32 s on 16 vCPUs (AMD EPYC).", "r²SCAN+rVV10 single point (52 atoms, 84 k-points): 37 s on 16 vCPUs (AMD EPYC).", "Together these used 18 vCPU-minutes."]}}